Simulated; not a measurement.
{"formula": "Sr0.969Ru0.031O", "space_group": "Fm-3m", "property": "random alloy", "of": {"alloy": "Sr1-xRuxO", "x": 0.031}, "method": {"name": "r²SCAN on a special quasirandom cell of 64 atoms, at 0 K and without the entropy of mixing; the gap is HSE06's without spin–orbit coupling, from that cell's highest filled level to its lowest empty one", "program": "The DFT code, and icet 4.0 for the arrangement", "known_error": "In our tests on 13 compounds of Ru, Rh or Os without moments, to which it gave under 2.3 eV, HSE06's gap was always wider than the measured one, by 0.35 eV on average."}, "notes": ["The gap is that of one small arrangement, whose outermost levels may lie on a few atoms, so it can differ in a larger cell.", "In our tests two codes' mixing energies differed by up to 1.3 meV per atom, which here would be 0.09 eV in the interaction parameter.", "The cell's spins were started in the antiferromagnetic order that was found for RuO. No other start was tried, so a lower state may exist, and a real alloy's spins may be disordered. The mixing energy is taken from each end member's own lowest state, which for SrO has no moments.", "r²SCAN can choose the wrong magnetic order for an end member, or give one to a crystal that really has none.", "The cell holds a single Ru atom, so it shows an isolated impurity and no clusters.", "The distances are means over each shared site's 6 nearest atoms.", "The formation energy is relative to fcc Sr (ferromagnetic in r²SCAN, unlike the real metal; the moments lower that metal by about 8 meV per Sr atom), hcp Ru and O₂ molecules."], "caution": "Some of these results are doubtful; see the notes after them.", "values": {"band_gap_eV": 3.32, "mixing_energy_meV_per_atom": 10.6, "interaction_parameter_eV_per_shared_site": 0.703, "formation_energy_eV_per_atom": -2.873, "net_spin_moment_μB_per_atom": 0.0, "density_g_per_cm3": 5.12, "volume_Å3_per_atom": 16.86, "volume_above_vegards_law_percent": -0.5, "mean_nearest_neighbour_distances_Å": {"Sr–O": 2.57, "Ru–O": 2.39}}, "structure": {"cell": {"a": 5.129}, "sites": [[{"Sr": 0.969, "Ru": 0.031}, "4a", 0, 0, 0], ["O", "4b", 0.5, 0.5, 0.5]], "relaxed_in": "r²SCAN", "starting_structure": "one between the relaxed SrO and RuO, both begun in the structure of SrO, which is a measured one from the Crystallography Open Database"}, "ground_state": {"method": "r²SCAN", "program": "dft", "energy_above_hull_meV_per_atom": 45}, "notes_on_the_results": {"notes": ["RuO relaxes far from this structure, into space group R-3m, and the mixing energy and Vegard's law are taken from that form.", "By a learned potential, RuO would distort in this structure and gain 309 meV per atom. Its energy and volume leave that out, while the alloy's cell was free to distort, so the mixing energy may be too low, and the departure from Vegard's law may be the distortion's.", "Among measured and predicted phases the hull is of SrO (Fm-3m), Sr4RuO6 (R-3c) and Ru, and lies 34 meV per atom below those end members.", "The cell ended with next to no moment.", "The structure is the supercell's average, in SrO's symmetry, and the atoms lie up to 0.18 Å from its sites. A learned potential took the relaxation's first steps, and DFT finished it."]}, "run_times": {"this_property": ["The learned potential PET-MAD, first guess at the structure, which DFT may not use, 2 runs (2 atoms): 15 to 18 s each on 4 vCPUs.", "r²SCAN single point, 2 runs (2 atoms): 3 s (7×7×7 k-mesh, spin-polarised) and 5 s (10×10×10 k-mesh) on 4 vCPUs (Intel Xeon).", "r²SCAN relaxation (2 atoms, 7×7×7 k-mesh, 5 steps): 3 s on 4 vCPUs (Intel Xeon 6975P-C).", "r²SCAN single point with band energies, 3 runs (2 atoms, 7×7×7 k-mesh): from 4 s (bands at 6 k-points) to 8 s (bands at 68 k-points) on 4 vCPUs (Intel Xeon), summing to 17 s.", "r²SCAN single point, 20 runs: from 4 s (2 atoms, 432 k-points, spin-polarised) to 10 s (4 atoms, 256 k-points, spin-polarised, light settings) on 4 vCPUs (AMD EPYC), summing to 2.1 min.", "r²SCAN single point, 3 runs: from 11 s (8 atoms, 1,323 k-points, spin-polarised) to 5.5 min (64 atoms, 192 k-points) on 16 vCPUs (AMD EPYC), summing to 5.9 min.", "r²SCAN relaxation, 6 runs (2 atoms): from 7 s (16×16×16 k-mesh, 5 steps) to 48 s (16×16×16 k-mesh, spin-polarised, 15 steps) on 4 vCPUs (AMD EPYC), summing to 1.8 min.", "r²SCAN relaxation, 8 runs (spin-polarised): from 8 s (8 atoms, 484 k-points, 6 steps) to 4.5 min (64 atoms, 45 k-points, 5 steps) on 16 vCPUs (AMD EPYC), summing to 10 min.", "r²SCAN single point with band energies, 3 runs: from 13 s (8 atoms, 1,323 k-points, bands at 266 k-points, spin-polarised) to 2.3 min (64 atoms, 12 k-points, bands at 74 k-points) on 16 vCPUs (AMD EPYC), summing to 4.5 min.", "The learned potential PET-OMat, relaxations of the shaken end members, with the choice of their supercell (64 atoms): 2.2 min on 4 vCPUs (AMD EPYC).", "icet and the learned potential PET-OMat, search for a special quasirandom structure, and its relaxation to start DFT from (64 atoms): 37 s on 4 vCPUs (AMD EPYC).", "HSE06 single point with band energies (64 atoms, 6 k-points, bands at 4 k-points): 84 s on 32 vCPUs (AMD EPYC).", "Together these used 6.8 vCPU-hours.", "Its runs, timed or not, include those on its pure end members."]}}